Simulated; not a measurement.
{"formula": "NiAl", "space_group": "Pm-3m", "property": "the elastic constants, and the bulk, shear and Young's moduli", "method": {"name": "small strains, starting from the crystal as relaxed in LDA", "program": "our DFT code", "run_in": "LDA", "as_run": ["Our DFT code strained the relaxed crystal, in LDA."], "in_general": "The cell is strained slightly along each independent direction, its atoms are relaxed, and the elastic constants are read from the stresses, in the ground state's own method and magnetic order. The moduli are Hill's means for a dense polycrystal at 0 K. They say how a perfect crystal gives at first, and nothing of when it yields or breaks. Our DFT code, VASP or ABINIT gives the forces and stresses, and our own scripts fit the constants to them. Outside our DFT code they also relax the atoms, and they correct VASP's stress for its cutoff."}, "notes": ["Our DFT code strained the relaxed crystal, in LDA."], "caution": "Some of these results are doubtful; see the notes after them.", "structure": {"cell": {"a": 2.832}, "sites": [["Ni", "1a", 0, 0, 0], ["Al", "1b", 0.5, 0.5, 0.5]], "relaxed_in": "LDA", "starting_structure": "a measured one from the Crystallography Open Database"}, "values": {"bulk_modulus_in_GPa": 187, "shear_modulus_in_GPa": 85, "Young's_modulus_in_GPa": 220}, "notes_on_the_results": {"notes": ["Elastic constants in GPa (atoms relaxed under strains of about 2%): C₁₁ = 243, C₁₂ = 159, C₄₄ = 134.", "A polycrystal, by Hill's mean: bulk modulus 187 GPa, shear modulus 84.6 GPa, Young's modulus 220 GPa, Poisson's ratio 0.30. The crystal is so anisotropic that the mean is only a rough guide, since Reuss's and Voigt's bounds put the shear modulus between 71.6 and 97.5 GPa."]}, "run_times": {"this_calculation": ["Our DFT code, LDA relaxation in a fixed cell for the elastic constants, 2 runs (2 atoms, 29×29×29 k-mesh, 1 step): 5 to 7 s each on 16 vCPUs (AMD EPYC)."]}}